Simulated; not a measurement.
{"formula": "Sc5Si3", "space_group": "I4/mcm", "property": "plasma frequency and Fermi velocity", "method": {"name": "r²SCAN", "program": "The DFT code and BoltzTraP2 26.3.1", "known_error": "In our tests on 28 metals, its plasma frequencies missed the measured ones by 13% in the median and were mostly too high, most of all in the magnets Fe and FeSn, at 1.7 and 2.6 times the measured."}, "notes": ["BoltzTraP2 interpolated the bands from 180 irreducible k-points. The sums over the Fermi surface are at 300 K, without spin–orbit coupling. The plasma frequency is Drude's, unscreened. All electrons are taken to have one mean free path λ, which isn't calculated. Correlations that make electrons heavier are left out.", "These are the figures of the magnetic order that is given, and can change much with that order."], "caution": "The crystal's structure or ground state is in some doubt; see the notes after the results.", "structure": {"cell": {"a": 7.074, "c": 12.517}, "sites": [["Sc", "4c", 0, 0, 0], ["Sc", "16l", 0.167, 0.667, 0.146], ["Si", "4a", 0, 0, 0.25], ["Si", "8h", 0.3719, 0.8719, 0]], "relaxed_in": "r²SCAN", "starting_structure": "a calculated one from the Alexandria database"}, "values": {"plasma_frequency_eV": 2.03, "rms_fermi_velocity_1e5_m_per_s": 1.87, "resistivity_times_mean_free_path_1e-16_ohm_m2": 25.2, "lowest_plasma_frequency_eV": 1.75, "highest_plasma_frequency_eV": 2.15, "resistivity_times_mean_free_path_along_best_axis_1e-16_ohm_m2": 22.6, "resistivity_times_mean_free_path_along_worst_axis_1e-16_ohm_m2": 32.8, "spin_polarisation_of_current_percent": 9}, "ground_state": {"method": "r²SCAN", "program": "dft", "energy_above_hull_meV_per_atom": 66, "magnetic_order": "ferromagnetic"}, "notes_on_the_results": {"notes": ["The plasma frequency is 2.15 eV in the ab plane and 1.75 along c, with a root mean square of 2.03.", "The resistivity times λ is 22.6 × 10⁻¹⁶ Ω m² in the ab plane and 32.8 along c, with a harmonic mean of 25.2.", "The mean plasma frequency is 1.50 eV for the majority spin and 1.37 eV for the minority spin, which add in squares. In these sums the two spins have 0.71 and 0.17 states per eV and atom, with root-mean-square velocities of 1.53 and 2.85 × 10⁵ m/s. With one relaxation time, the current's spin polarisation is 9%, in favour of the majority spin.", "The remaining notes are on the crystal's structure and ground state.", "The crystal lies 66 meV per atom above another structure of this formula, one from the Materials Project in space group P6_3/mcm.", "DFT often gives a metal weak moments that the real one lacks, so this one's may not be real."]}, "run_times": {"this_property": ["r²SCAN single point with band energies, 5 runs (16 atoms, 288 k-points, spin-polarised): from 24 s (bands at 30 k-points) to 53 s (bands at 320 k-points) on 16 vCPUs (AMD EPYC), summing to 3.2 min.", "BoltzTraP2, band interpolation and Boltzmann transport, 3 runs (16 atoms, 21 bands): from 6 s (30 irreducible k-points) to 8 s (180 irreducible k-points) on 4 vCPUs (AMD EPYC), summing to 22 s.", "Together these used 53 vCPU-minutes."]}}